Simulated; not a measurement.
{"formula": "MnCoSb", "space_group": "P4/nmm", "property": "orbital make-up of the electronic states", "method": {"name": "r²SCAN, with Löwdin's projections of the states", "program": "our DFT code", "known_error": "In our tests on 61 crystals, our DFT code and VASP agreed within 0.05 eV on a centre and 1 point on a share nine times in ten, but another choice of orbitals often changes a share by 10 to 60% of itself, and typically moves a centre by 0.1 eV, or by 0.3 for an early metal's d and 0.7 for a metal's p."}, "notes": ["Our DFT code projects the states on free atoms' orbitals, made orthogonal by Löwdin's method, and our own script averages over energy, so counts and shares are approximate.", "A shell's centre is the mean energy of the middle 80% of its filled states, over all its element's atoms, and its marks are the means around their 10% and 90% points. Its count includes its share of the bonds, so a formally empty shell has one too.", "Energies are from the Fermi level, and states are counted down to −12 eV, or −17 for Sb 5s and Sb 5p. A shell may have gaps between its marks, so its centre is a mean and needn't be a level. Weight in a distant band can pull a mark far out, and the centre too.", "Densities of states are of both spins, and are converged to about 5%, except beside narrow peaks and in dips. Those at the Fermi level are averaged over about 0.1 eV, so beside a steep edge they take in its tail.", "The rest of the states lies in shells that aren't named, such as most elements' outer s, or in no orbital, as between the atoms. Most metals' empty p shells aren't projected on, so their neighbours' counts and shares take in part of that weight.", "These states are calculated without spin–orbit coupling, which would split Sb 5p.", "The remaining notes are on the crystal's structure and ground state.", "r²SCAN puts the magnetic metals Cr, Fe and Co too low in energy beside many of their compounds, so one that has been made can seem unstable, most of all where that element is among its competing phases.", "r²SCAN can give a metal moments that are too large, or that the real one lacks, and can choose the wrong order.", "r²SCAN's large moments on Mn made several metals' volumes over 5% too large in our tests."], "structure": {"origin_choice": 2, "cell": {"a": 4.102, "c": 5.971}, "sites": [["Mn", "2c", 0.25, 0.25, 0.2533], ["Co", "2a", 0.75, 0.25, 0], ["Sb", "2c", 0.25, 0.25, 0.7317]], "relaxed_in": "r²SCAN", "starting_structure": "a calculated one from the Open Quantum Materials Database"}, "values": {"filled_shells": {"Mn 3d": {"electrons_per_atom": 5.6, "centre_eV": -2.94, "lower_mark_eV": -4.6, "upper_mark_eV": -1.2}, "Co 3d": {"electrons_per_atom": 8.0, "centre_eV": -2.02, "lower_mark_eV": -4.0, "upper_mark_eV": -0.8}, "Sb 5s": {"electrons_per_atom": 1.7, "centre_eV": -10.13, "lower_mark_eV": -11.4, "upper_mark_eV": -4.7}, "Sb 5p": {"electrons_per_atom": 3.8, "centre_eV": -3.96, "lower_mark_eV": -6.1, "upper_mark_eV": -1.1}}, "states_at_the_fermi_level_per_eV_per_atom": 0.35, "mean_states_per_eV_per_atom_in_ranges_from_the_fermi_level": {"−1.5 to 0 eV": 1.09, "−0.3 to 0 eV": 0.52, "0 to 0.3 eV": 0.26, "0 to 1.5 eV": 0.41}, "shares_at_the_fermi_level_percent": {"Co 3d": 37, "Sb 5p": 30, "Mn 3d": 17, "Sb 5s": 3, "the rest": 13}, "states_at_the_fermi_level_per_eV_per_atom_of_its_element": {"Mn 3d": 0.18, "Co 3d": 0.39, "Sb 5s": 0.032, "Sb 5p": 0.32}}, "ground_state": {"method": "r²SCAN", "program": "our DFT code", "energy_above_hull_meV_per_atom": 17, "magnetic_order": "ferromagnetic"}, "notes_on_the_results": {"notes": ["Within 1.5 eV of the Fermi level the density of states, per eV and atom and averaged over about 0.1 eV, is highest (2.20) at −1.40 eV. It stays above half of that from −2.48 to −0.98 eV, which reaches beyond those 1.5 eV. Within 1.5 eV of the Fermi level it is lowest (0.23) at +0.30 eV.", "The remaining notes are on the crystal's structure and ground state.", "The crystal lies 17 meV per atom above another structure of this formula, one from the Materials Project in space group Fm-3m."]}, "run_times": {"this_property": ["Our DFT code, r²SCAN single point with density of states (6 atoms, 486 k-points, 2,816-point k-mesh for the density of states, spin-polarised): 45 s on 16 vCPUs (Intel Xeon)."]}}